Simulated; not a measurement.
{"material": "amorphous Zr₇₉Al₂₁ oxide", "family": "amorphous high-κ oxides", "design": {"base": "Zr", "second": "Al", "second_percent": 21, "third": null, "third_percent": 0, "fourth": null, "fourth_percent": 0, "nitrogen": 0}, "nominal_atomic_percent": {"Al": 7.25, "O": 65.46, "Zr": 27.29}, "method": "One cell of this glass, which learned potentials quenched from the melt and DFT then relaxed. One cell's values scatter about the glass's. Springs kept the hot anions from pairing. So fast a quench leaves more disorder than a real glass has, and the composition may really crystallise or unmix. VASP then calculated the cells in r²SCAN+rVV10 at one k-point, without spin. A cell counts as relaxed if no force is over 0.15 eV/Å. A learned potential proposes how the ions follow a strain or a field, and directions in which it slides are pinned. That can leave one cell's modulus a fifth too high. The moduli are Voigt's averages, an upper bound. Neighbours are counted within 1.32 times the cation's usual distance to its three nearest anions, and their means are over the cations. The mean bond length averages each kind of bond's median. The formation energy is from the elements' crystals and molecules, whose runs had their own cutoff and k-meshes, with no correction. The electrons' responses are plain r²SCAN's. The spectrum is of independent electrons on a finer mesh, with the empty bands raised by HSE06's shift. Tauc's line is fitted where α is 30,000 to 200,000 per cm, and no gap is given where it ends well below the cells' lowest transitions. The index is at 633 nm, from ε∞ in a finite field, with that spectrum's dispersion.", "check_against_measurements": {"summary": "Against measurements on dense films and bulk glasses of oxides and oxynitrides, this method's mean error, and its root-mean-square error in a change, were: density 1% low and 5% (45 cases); Young's modulus 18% low and 21% (29 cases); index 1% high and 3% (34 cases); dielectric constant κ 3% low and 37% (76 cases); Tauc gap 13% low and 23% (31 cases, and 1 with no value). Over amorphous materials of all sorts, they were 1% high and 2% for 50 bond lengths, and 1% high and 13% for 53 coordination numbers. No formation energy or thermal conductivity was compared.", "properties": {"density": {"bar": "met", "least_change_taken_as_resolved": "12%"}, "Young's modulus": {"bar": "missed, with an error in a change of 21% (23% among films), against a bar of 11% and 64% for predicting no change", "least_change_taken_as_resolved": "26%"}, "refractive index": {"bar": "missed, with an error in a change of 4.1% among films, against a bar of 3.5% and 19% for predicting no change", "least_change_taken_as_resolved": "7%"}, "dielectric constant κ": {"bar": "missed, with an error in a change of 37% (45% among films), against a bar of 15% and 90% for predicting no change", "least_change_taken_as_resolved": "57%"}, "Tauc gap": {"bar": "missed, with an error in a change of 23%, against a bar of 9% and 39% for predicting no change", "least_change_taken_as_resolved": "26%"}, "mean bond length": {"bar": "missed, with an error in a change of 2.7% among films, against a bar of 2% and 22% for predicting no change", "least_change_taken_as_resolved": "4%"}, "mean coordination number": {"bar": "missed, with an error in a change of 13% (15% among films), against a bar of 10% and 69% for predicting no change", "least_change_taken_as_resolved": "17%"}}}, "known_limit": "In the comparison with measurements, five of nine films with much La or Zr had a calculated κ of 1.6 to 1.8 times the measured one, though two of LaLuO₃ had a third too little. So a rise in κ that comes from adding either may not be real.", "atoms_in_the_cell": {"Al": 6, "O": 63, "Zr": 27}, "density_g_per_cm3": 5.227, "youngs_modulus_gpa": 175.455, "mean_coordination": 6.212, "mean_bond_length_angstrom": 2.093, "formation_energy_ev_per_atom": -3.604, "static_dielectric_constant": 22.239, "refractive_index": 2.13, "tauc_gap_ev": 5.233, "bulk_modulus_gpa": 147.514, "shear_modulus_gpa": 67.391, "electronic_dielectric_constant": 4.392, "hse06_gap_between_levels_at_gamma_ev": 5.048, "failures": [], "structure_from_the_learned_potential": {"cubic_cell_side_angstrom": 10.5, "positions_angstrom": {"Al": [[2.587, 9.076, 6.979], [8.778, 0.316, 7.136], [7.958, 3.591, 6.913], [0.127, 8.177, 7.492], [5.988, 2.417, 4.84], [6.471, 6.421, 8.388]], "O": [[9.007, 3.871, 8.517], [3.681, 7.699, 6.643], [4.107, 5.275, 6.446], [4.379, 10.337, 9.219], [6.428, 2.382, 7.302], [1.446, 5.601, 1.475], [6.471, 6.893, 2.474], [3.91, 10.173, 6.246], [9.725, 7.391, 8.907], [9.156, 8.111, 0.801], [1.107, 8.853, 5.982], [5.853, 8.626, 5.104], [4.832, 6.599, 9.017], [6.714, 6.301, 5.206], [5.844, 3.542, 9.782], [4.028, 4.927, 0.872], [8.997, 1.992, 6.695], [6.586, 8.591, 0.207], [4.356, 2.877, 5.499], [3.106, 0.908, 4.149], [6.002, 0.731, 5.286], [9.205, 2.324, 3.297], [1.323, 5.706, 6.702], [0.856, 4.001, 3.949], [1.218, 8.171, 0.936], [6.1, 1.226, 0.692], [3.896, 10.499, 2.027], [4.055, 7.833, 1.122], [3.436, 2.264, 0.326], [1.074, 2.863, 1.403], [7.298, 10.423, 8.09], [1.026, 10.331, 2.817], [3.327, 4.4, 8.787], [1.314, 2.766, 9.108], [7.202, 6.172, 9.979], [1.181, 5.448, 9.329], [8.634, 7.997, 3.909], [1.787, 8.03, 8.281], [8.526, 2.804, 0.933], [3.882, 1.918, 7.784], [3.461, 3.061, 2.732], [6.559, 4.602, 1.547], [7.228, 7.845, 7.758], [7.235, 3.615, 5.174], [6.259, 2.416, 3.041], [9.67, 7.252, 6.179], [8.738, 9.893, 5.63], [9.053, 10.176, 2.67], [9.761, 9.694, 8.087], [1.545, 3.085, 6.262], [3.686, 8.281, 3.778], [9.094, 5.248, 3.513], [2.47, 6.062, 4.223], [1.901, 0.18, 7.636], [9.636, 4.373, 6.122], [1.536, 0.377, 0.351], [4.854, 5.11, 3.833], [0.643, 7.65, 3.564], [6.769, 4.873, 7.625], [8.751, 0.044, 0.188], [0.626, 0.875, 5.186], [6.37, 9.958, 2.582], [9.398, 5.167, 0.661]], "Zr": [[4.638, 6.887, 5.037], [7.721, 8.023, 5.728], [3.118, 4.142, 4.395], [5.43, 6.392, 0.661], [5.503, 0.575, 7.391], [2.953, 6.305, 7.975], [8.262, 8.874, 9.383], [2.525, 1.13, 9.27], [7.013, 5.053, 3.615], [10.484, 9.837, 1.12], [7.69, 8.444, 2.24], [2.558, 1.332, 6.032], [5.162, 3.066, 1.286], [10.144, 2.601, 5.06], [2.373, 1.317, 2.181], [5.087, 9.895, 0.546], [0.25, 6.004, 4.89], [10.012, 3.891, 2.139], [0.081, 6.675, 0.101], [7.796, 1.202, 1.946], [2.39, 7.315, 2.425], [10.407, 9.442, 4.418], [2.278, 4.116, 0.149], [7.758, 4.186, 10.085], [4.733, 10.047, 4.044], [4.911, 3.776, 7.689], [0.47, 4.136, 7.801]]}}, "structure_relaxed_by_dft": {"cubic_cell_side_angstrom": 10.489, "positions_angstrom": {"Al": [[2.595, 9.063, 6.977], [8.768, 0.32, 7.136], [7.956, 3.59, 6.908], [0.129, 8.172, 7.483], [5.988, 2.417, 4.843], [6.466, 6.409, 8.367]], "O": [[9.001, 3.867, 8.511], [3.681, 7.687, 6.634], [4.104, 5.261, 6.433], [4.378, 10.317, 9.205], [6.437, 2.375, 7.298], [1.411, 5.588, 1.479], [6.462, 6.889, 2.484], [3.903, 10.16, 6.236], [9.716, 7.387, 8.893], [9.151, 8.092, 0.804], [1.116, 8.846, 5.977], [5.843, 8.618, 5.103], [4.829, 6.569, 8.998], [6.713, 6.291, 5.193], [5.825, 3.561, 9.772], [4.016, 4.945, 0.868], [9.006, 1.996, 6.705], [6.576, 8.57, 0.216], [4.362, 2.872, 5.497], [3.098, 0.919, 4.148], [6.003, 0.732, 5.282], [9.189, 2.322, 3.289], [1.324, 5.693, 6.684], [0.856, 3.995, 3.946], [1.226, 8.164, 0.929], [6.084, 1.24, 0.7], [3.894, 0.009, 2.029], [4.057, 7.834, 1.115], [3.428, 2.266, 0.328], [1.069, 2.858, 1.402], [7.294, 10.408, 8.095], [1.025, 10.321, 2.816], [3.297, 4.382, 8.767], [1.304, 2.746, 9.103], [7.205, 6.176, 9.952], [1.169, 5.435, 9.318], [8.635, 7.991, 3.908], [1.787, 8.016, 8.275], [8.527, 2.798, 0.918], [3.883, 1.916, 7.782], [3.447, 3.074, 2.727], [6.559, 4.608, 1.532], [7.214, 7.837, 7.746], [7.252, 3.603, 5.171], [6.252, 2.444, 3.049], [9.665, 7.258, 6.174], [8.721, 9.891, 5.632], [9.043, 10.165, 2.676], [9.751, 9.684, 8.079], [1.553, 3.086, 6.247], [3.693, 8.275, 3.759], [9.086, 5.244, 3.508], [2.477, 6.059, 4.211], [1.903, 0.169, 7.631], [9.626, 4.375, 6.116], [1.539, 0.367, 0.349], [4.855, 5.096, 3.829], [0.647, 7.65, 3.556], [6.766, 4.867, 7.603], [8.727, 0.034, 0.205], [0.617, 0.878, 5.176], [6.358, 9.954, 2.576], [9.368, 5.162, 0.658]], "Zr": [[4.633, 6.869, 5.02], [7.704, 8.017, 5.717], [3.104, 4.132, 4.407], [5.439, 6.396, 0.656], [5.501, 0.568, 7.386], [2.951, 6.294, 7.961], [8.251, 8.847, 9.365], [2.528, 1.127, 9.264], [7.004, 5.034, 3.606], [10.477, 9.827, 1.117], [7.682, 8.44, 2.24], [2.538, 1.326, 6.03], [5.149, 3.072, 1.294], [10.123, 2.606, 5.051], [2.364, 1.315, 2.187], [5.079, 9.884, 0.548], [0.246, 6.003, 4.887], [10.005, 3.895, 2.133], [0.075, 6.665, 0.105], [7.799, 1.206, 1.939], [2.39, 7.308, 2.419], [10.392, 9.433, 4.415], [2.274, 4.111, 0.154], [7.755, 4.179, 10.074], [4.727, 10.044, 4.041], [4.905, 3.77, 7.693], [0.475, 4.119, 7.797]]}}, "run_times": ["melt and quench on the learned potential PET-MAD-S 1.6 (with VASP's single points, to correct its pressure), 6 runs (96 to 104 atoms): 3,431 to 15,597 s each on 4 vCPUs (AMD EPYC, Intel Xeon).", "r²SCAN+rVV10 relaxation in VASP, 6 runs (96 to 104 atoms): 263 to 486 s each on 16 vCPUs (AMD EPYC, Intel Xeon).", "r²SCAN response to a field in VASP, 4 runs (96 to 101 atoms): 927 to 1,579 s each on 16 vCPUs (AMD EPYC, Intel Xeon).", "r²SCAN+rVV10 force constants in VASP, 4 runs (96 to 101 atoms): 457 to 613 s each on 16 vCPUs (AMD EPYC).", "r²SCAN+rVV10 elastic constants in VASP, 6 runs (96 to 104 atoms): 596 to 1,074 s each on 16 vCPUs (AMD EPYC, Intel Xeon).", "HSE06 levels in VASP, 4 runs (96 to 101 atoms): 163 to 241 s each on 16 vCPUs (AMD EPYC, Intel Xeon).", "r²SCAN optical spectrum in VASP, 4 runs (96 to 101 atoms): 578 to 781 s each on 16 vCPUs (AMD EPYC, Intel Xeon)."]}